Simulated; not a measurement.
{"formula": "Ge3SiO8", "space_group": "P3_221", "property": "Seebeck coefficient against doping and temperature", "of": {"carriers": "holes"}, "method": {"name": "Boltzmann equation at a constant relaxation time, on r²SCAN's bands with spin–orbit coupling", "program": "The DFT code and BoltzTraP2 26.3.1", "known_error": "In our only tests with gaps over 1 eV in r²SCAN, on three oxides and TiCoSb, whose gaps reach 2.2 eV, it fell short of all 14 measured coefficients, typically by a third. Our checks add no k-points between the lines that a note describes, so a value can occasionally be off by several times what they show, above all where many bands cross near an edge, as in a supercell."}, "notes": ["Each mass is that of one parabolic band with as many holes and the same conductivity or Seebeck coefficient.", "The values without an axis are for grains of all orientations side by side.", "While one sign of carrier conducts, the coefficient depends on how the relaxation time changes with energy, and not on its length. The second set of values has scattering in proportion to the density of states, which in doped crystals missed measurements by more, nearly always falling short, and sometimes had the wrong sign.", "Doping only moves the Fermi level in the static crystal's bands, which is crude at 10²¹ per cm³. Phonon drag and polarons are left out, and whether the crystal can be so doped or so heated isn't calculated.", "The remaining notes are on the crystal's structure and ground state.", "The gap in r²SCAN is typically 20 to 30% too narrow, by our tests."], "caution": "Some of these results are doubtful; see the notes after them.", "structure": {"cell": {"a": 9.944, "c": 5.6}, "sites": [["Ge", "3a", 0.2703, 0, "2/3"], ["Ge", "6c", 0.2274, 0.73, 0.0142], ["Si", "3a", 0.7774, 0, "2/3"], ["O", "6c", 0.0523, 0.7101, 0.109], ["O", "6c", 0.0579, 0.1987, 0.0944], ["O", "6c", 0.1476, 0.4494, 0.4339], ["O", "6c", 0.1943, 0.5485, 0.9233]], "relaxed_in": "r²SCAN", "starting_structure": "an ordered model of a disordered alloy, made by putting other elements into a structure from the Materials Project or the Crystallography Open Database and relaxing it with the learned potential PET-OMat"}, "values": {"net_doping_per_cm3": [1e+18, 1e+19, 1e+20, 1e+21], "seebeck_coefficient_microvolt_per_K": {"300 K": [814, 616, 418, 222], "600 K": [872, 673, 475, 276], "900 K": [908, 710, 511, 313]}, "seebeck_coefficient_with_scattering_by_density_of_states_microvolt_per_K": {"300 K": [777, 579, 381, 187], "600 K": [867, 669, 470, 276], "900 K": [914, 716, 518, 321]}, "seebeck_coefficient_by_axis_microvolt_per_K": {"a": {"300 K": [847, 648, 450, 250], "600 K": [871, 672, 474, 273], "900 K": [889, 690, 492, 292]}, "c": {"300 K": [799, 601, 403, 207], "600 K": [872, 674, 475, 279], "900 K": [918, 720, 522, 325]}}, "conductivity_over_relaxation_time_1e18_per_ohm_m_s": {"300 K": [0.0021, 0.021, 0.21, 2.0], "600 K": [0.0015, 0.015, 0.15, 1.5], "900 K": [0.0013, 0.013, 0.13, 1.3]}, "conductivity_over_relaxation_time_by_axis_1e18_per_ohm_m_s": {"a": {"300 K": [0.00098, 0.0098, 0.099, 1.0], "600 K": [0.00084, 0.0084, 0.084, 0.83], "900 K": [0.00069, 0.0069, 0.068, 0.67]}, "c": {"300 K": [0.0042, 0.042, 0.42, 3.9], "600 K": [0.003, 0.03, 0.3, 2.8], "900 K": [0.0026, 0.026, 0.26, 2.6]}}, "fermi_level_below_the_valence_band_top_eV": {"300 K": [-0.19, -0.13, -0.07, -0.01], "600 K": [-0.43, -0.31, -0.19, -0.07], "900 K": [-0.68, -0.5, -0.32, -0.14]}, "conductivity_mass_in_electron_masses": {"300 K": [14, 14, 14, 14], "600 K": [18, 18, 18, 19], "900 K": [21, 21, 21, 22]}, "seebeck_mass_in_electron_masses": {"300 K": [12, 12, 12, 12], "600 K": [9.3, 9.3, 9.3, 9.1], "900 K": [8.3, 8.3, 8.2, 8.1]}, "highest_power_factor_over_relaxation_time_1e10_W_per_m_K2_s": {"300 K": 9.8, "600 K": 11, "900 K": 13}, "doping_at_that_power_factor_per_cm3": {"300 K": 1e+21, "600 K": 1e+21, "900 K": 1e+21}, "seebeck_coefficient_at_that_power_factor_microvolt_per_K": {"300 K": 222, "600 K": 276, "900 K": 313}, "gap_of_these_bands_eV": 4.61}, "ground_state": {"method": "r²SCAN", "program": "dft", "energy_above_hull_meV_per_atom": 51, "magnetic_order": "none"}, "notes_on_the_results": {"notes": ["The holes are so heavy that they may hop rather than move in bands, which the calculation assumes.", "The bands have a gap of 4.61 eV, against a gap of 4.61 eV without spin–orbit coupling.", "Within 0.3 eV of their top, the valence bands have maxima at K (one valley), at A (one valley, shared by 2 bands, 0.02 eV lower), at M (one valley, 0.04 eV lower), at K (one valley, 0.06 eV lower) and further off at other points. Valleys with a barrier of under 15 meV between them count as one. Where two bands cross, the interpolation can make the crossing look like a valley.", "The sums count the calculated bands' states within 1.2 eV of the band edges, with BoltzTraP2's limit on the Fermi function's argument (fd._FD_XMAX) set to 60. For the second set, our script finds the mean squared velocity at each energy in bins of 0.005 meV, on up to eight randomly shifted k-meshes.", "BoltzTraP2 interpolated the bands from 171 k-points that symmetry leaves distinct, and misses further points near the edges by about 1 meV. The crystal's lattice planes lie up to 8.6 Å apart, so each k-point near a band edge was put on a line of 16 across the zone, at right angles to those planes. As a check, the sums were repeated with lines of half as many, with other random shifts. That changes the given tables of Seebeck coefficients and conductivities by 1% or less, with a coefficient's size taken as at least 86 μV/K and at most 500.", "The highest power factor is sought among the dopings of 10¹⁷ to 10²¹ per cm³ that give the coefficient the carriers' own sign, and leave the Fermi level within 0.5 eV of the gap. At 300, 600 and 900 K it is still rising at one of those limits."]}, "run_times": {"this_property": ["r²SCAN+SOC single point with band energies, 4 runs (36 atoms, 36 k-points): from 34 s (bands at 4 k-points) to 8.7 min (bands at 135 k-points) on 16 vCPUs, summing to 12 min.", "BoltzTraP2, band interpolation and Boltzmann transport, 2 runs (36 atoms, 58 bands): 43 s (171 irreducible k-points) and 45 s (90 irreducible k-points) on 4 vCPUs (AMD EPYC).", "BoltzTraP2, band interpolation and search for valleys (36 atoms, 58 bands, 42 irreducible k-points): 3 s on 4 vCPUs (AMD EPYC).", "Together these used 3.4 vCPU-hours."]}}